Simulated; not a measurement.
{"conductor": "Co (fcc)", "space_group": "Fm-3m (225)", "shape": "a free-standing (110) film", "atoms_in_the_bare_cut's_repeat": "Co4", "nominal_thickness_nm_at_PBEsol's_lattice": 0.49, "series": ["The (110) films of Co (fcc)"], "about": "The ballistic conductance counts the channels that are open along the current, with the atoms at rest. It's the most that this perfect periodic structure could pass, with ideal contacts, and isn't a resistivity: a real line conducts far less once it's longer than a mean free path, and roughness can scatter its surface's states most.", "method": "Plane-wave PAW DFT in VASP, in PBEsol, r²SCAN and RPBE, at 450 eV, with the datasets Co, about 15 Å of vacuum and no dipole correction. The structure is PBEsol's, and in r²SCAN and RPBE it's scaled evenly to that method's own bulk volume, without being relaxed again. The self-consistent run, which gives the work function, has a Gaussian smearing of 0.06 eV, and k-points that span 60 Å or more. In its fixed potential we took the bands and their slopes at 2159 k-points in PBEsol, on a mesh that is 3 times as fine near the Fermi level. Our own script then continued each level linearly across its cell of that mesh, found the chemical potential at 300 K, and averaged the number of open channels over the electrons' energies. The bulk's values are calculated likewise, along the same direction. The nominal thickness is that of a layer that holds the conductor's atoms at the bulk's mean volume for an atom. The excess energy is at 0 K, over as much of the bulk crystal as its atoms make. 1 fΩ m² is 10⁻¹⁵ Ω m², and one quantum is 77.5 µS.", "structure_found_by": "It's a flat cut through the crystal. It keeps PBEsol's bulk lattice along its plane, in the shortest repeat. PBEsol relaxed all its atoms, both as cut and from a shaken start with no symmetry. The shaken one ended no lower, to within 4 meV, so PBEsol then relaxed the other. Longer repeats and other packings weren't searched, so it needn't be the lowest form, and a real film might reconstruct or break up. PBEsol's relaxation has 0.1 eV of smearing, and k-points that span 40 Å or more. With those it also tried a start with parallel moments and one with mixed signs. As in the bulk, it was relaxed with moments, and the lowest state was kept. The other methods start from its moments. Each method's final run also started from larger moments, whose state is taken, with no further relaxation, if it's over 3 meV lower. Another magnetic order may be lower still.", "tests": "Our sums gave free electrons' exact conductance within 1% in one, two and three dimensions, but they can miscount at a node or a small gap, usually upwards, unless the mesh there is very fine. Several metals' bulk conductances are within about 1% of those that a second code, our DFT code, gave by another method, and CoSi's and CuAl2's within 3%. A finer mesh moved most tested bulks' by at most about 1%. In seven films, of Cu, Ru, Mo, NiAl, MoP, CoSi and NbAs, a cutoff of 600 eV, 5 Å more vacuum, denser k-points or a finer mesh for the bands moved r²SCAN's conductance by at most 1.1%, its excess energy by 0.4% and its work function by 0.03 eV (0.7%). ", "lab_check": "The conductance hasn't been checked against measurements. The work functions missed our check, on 24 clean faces of ten elements, in films of 1.5 nm or more, against Derry, Kern and Worth's recommended values (as arXiv:1902.07811 quotes them). On average r²SCAN's were 0.28 eV (5.9%) off, PBEsol's 0.20 eV (4.2%) and RPBE's 0.41 eV (8.7%), mostly too low, where our mark was 5%. Their changes between faces were 38 to 43% off, against a mark of 35%, though about 89% had the right sign.", "results": {"PBEsol": {"ballistic_conductance_along": {"[1-10]": {"in_quanta_of_2e2_over_h_per_nm_of_width": 9.21, "per_area_of_the_cross_section_per_fOhm_m2": 1.46, "the_bulk's_per_fOhm_m2": 1.66, "over_the_bulk's": 0.876, "quanta_with_the_chemical_potential_shifted_by_eV": {"-0.2": 9.72, "-0.1": 9.88, "+0.1": 9.24, "+0.2": 9.64}, "percent_in_the_up_spin": 42, "conductivity_over_the_bulk's_if_all_states_had_one_lifetime": 0.857}, "[001]": {"in_quanta_of_2e2_over_h_per_nm_of_width": 8.62, "per_area_of_the_cross_section_per_fOhm_m2": 1.36, "the_bulk's_per_fOhm_m2": 1.74, "over_the_bulk's": 0.783, "quanta_with_the_chemical_potential_shifted_by_eV": {"-0.2": 9.04, "-0.1": 9.43, "+0.1": 8.75, "+0.2": 9.69}, "percent_in_the_up_spin": 39, "conductivity_over_the_bulk's_if_all_states_had_one_lifetime": 0.835}}, "density_of_states_at_the_chemical_potential_per_eV_and_atom_of_the_conductor": 1.05, "the_bulk's_density_of_states": 1.17, "work_function_eV": 4.49, "excess_energy_eV_per_atom": 0.758, "excess_energy_per_nominal_surface_J_m2": 2.87, "moments_in_the_atoms'_spheres_muB": {"least": 1.6, "most": 1.81, "sum": 6.82}}, "r²SCAN": {"lengths_scaled_by": 1.0144, "ballistic_conductance_along": {"[1-10]": {"in_quanta_of_2e2_over_h_per_nm_of_width": 8.71, "per_area_of_the_cross_section_per_fOhm_m2": 1.36, "the_bulk's_per_fOhm_m2": 1.3, "over_the_bulk's": 1.05, "quanta_with_the_chemical_potential_shifted_by_eV": {"-0.2": 8.52, "-0.1": 8.71, "+0.1": 8.76, "+0.2": 9.05}, "percent_in_the_up_spin": 49, "conductivity_over_the_bulk's_if_all_states_had_one_lifetime": 0.939}, "[001]": {"in_quanta_of_2e2_over_h_per_nm_of_width": 8.74, "per_area_of_the_cross_section_per_fOhm_m2": 1.36, "the_bulk's_per_fOhm_m2": 1.26, "over_the_bulk's": 1.08, "quanta_with_the_chemical_potential_shifted_by_eV": {"-0.2": 8.12, "-0.1": 8.51, "+0.1": 8.28, "+0.2": 8.91}, "percent_in_the_up_spin": 41, "conductivity_over_the_bulk's_if_all_states_had_one_lifetime": 0.886}}, "density_of_states_at_the_chemical_potential_per_eV_and_atom_of_the_conductor": 1.15, "the_bulk's_density_of_states": 0.623, "work_function_eV": 4.44, "excess_energy_eV_per_atom": 0.729, "excess_energy_per_nominal_surface_J_m2": 2.68, "moments_in_the_atoms'_spheres_muB": {"least": 1.86, "most": 1.98, "sum": 7.68}}, "RPBE": {"lengths_scaled_by": 1.0254, "ballistic_conductance_along": {"[1-10]": {"in_quanta_of_2e2_over_h_per_nm_of_width": 9.15, "per_area_of_the_cross_section_per_fOhm_m2": 1.41, "the_bulk's_per_fOhm_m2": 1.59, "over_the_bulk's": 0.886, "quanta_with_the_chemical_potential_shifted_by_eV": {"-0.2": 8.62, "-0.1": 9.63, "+0.1": 8.9, "+0.2": 9.3}, "percent_in_the_up_spin": 42, "conductivity_over_the_bulk's_if_all_states_had_one_lifetime": 0.873}, "[001]": {"in_quanta_of_2e2_over_h_per_nm_of_width": 8.44, "per_area_of_the_cross_section_per_fOhm_m2": 1.3, "the_bulk's_per_fOhm_m2": 1.64, "over_the_bulk's": 0.792, "quanta_with_the_chemical_potential_shifted_by_eV": {"-0.2": 7.97, "-0.1": 9.16, "+0.1": 8.19, "+0.2": 9.14}, "percent_in_the_up_spin": 38, "conductivity_over_the_bulk's_if_all_states_had_one_lifetime": 0.817}}, "density_of_states_at_the_chemical_potential_per_eV_and_atom_of_the_conductor": 1.19, "the_bulk's_density_of_states": 1.24, "work_function_eV": 4.18, "excess_energy_eV_per_atom": 0.6, "excess_energy_per_nominal_surface_J_m2": 2.16, "moments_in_the_atoms'_spheres_muB": {"least": 1.67, "most": 1.84, "sum": 7.02}}}, "agreement_on_the_conductance_per_area": {"[1-10]": {"range_across_methods_as_percent_of_their_mean": 7, "it_is": "above the bulk's in some methods, and below it in others"}, "[001]": {"range_across_methods_as_percent_of_their_mean": 5, "it_is": "above the bulk's in some methods, and below it in others"}}, "inside_the_film": {"about": "In PBEsol. The shares of the conductance along [1-10] weigh each state by its projections on the atoms' spheres, which favour d orbitals.", "layers": 4, "spacings_of_the_top_layers_in_the_bulk_and_here_A": [[1.224, 1.043], [1.224, 1.327], [1.224, 1.043]], "percent_of_the_conductance_by_layer_from_the_top": [["Co", 24.3], ["Co", 25.7], ["Co", 25.7], ["Co", 24.3]]}, "structure_in_PBEsol": {"repeat_A": [[2.4482, 0.0, 0.0], [0.0, 3.4623, 0.0]], "currents'_directions": {"[1-10]": [1.0, 0.0, 0.0], "[001]": [0.0, 1.0, 0.0]}, "atoms_A": [["Co", 1.224, 1.731, 7.644], ["Co", 0.0, 0.0, 8.687], ["Co", 1.224, 1.731, 10.013], ["Co", 0.0, 0.0, 11.056]], "their_moments_muB": [1.8, 1.58, 1.58, 1.8]}, "run_times": ["PBEsol relaxation of a bulk crystal, in VASP, 2 runs (1 atoms): 10 to 25 s each on 16 vCPUs (AMD EPYC).", "PBEsol bands of a bulk crystal, in VASP (1 atoms): 62 s on 16 vCPUs (AMD EPYC).", "r²SCAN relaxation of a bulk crystal, in VASP, 2 runs (1 atoms): 33 to 88 s each on 16 vCPUs (AMD EPYC, Intel Xeon).", "r²SCAN bands of a bulk crystal, in VASP (1 atoms): 615 s on 16 vCPUs (Intel Xeon).", "RPBE relaxation of a bulk crystal, in VASP, 2 runs (1 atoms): 8 to 26 s each on 16 vCPUs (AMD EPYC, Intel Xeon).", "RPBE bands of a bulk crystal, in VASP (1 atoms): 93 s on 16 vCPUs (AMD EPYC).", "PBEsol relaxation of a film, in VASP, 3 runs (4 atoms): 85 to 207 s each on 16 vCPUs (AMD EPYC).", "PBEsol single point of a film, in VASP, 3 runs (4 atoms): 55 to 126 s each on 16 vCPUs (AMD EPYC, Intel Xeon).", "PBEsol bands of a film, in VASP (4 atoms): 1,888 s on 16 vCPUs (AMD EPYC).", "PBEsol single point of a bulk crystal, in VASP (1 atoms): 150 s on 16 vCPUs (AMD EPYC).", "r²SCAN bands of a film, in VASP (4 atoms): 3,157 s on 16 vCPUs (Intel Xeon).", "r²SCAN single point of a film, in VASP (4 atoms): 1,161 s on 16 vCPUs (AMD EPYC).", "r²SCAN single point of a bulk crystal, in VASP (1 atoms): 495 s on 16 vCPUs (Intel Xeon).", "RPBE bands of a film, in VASP (4 atoms): 1,447 s on 16 vCPUs (AMD EPYC).", "RPBE single point of a film, in VASP (4 atoms): 207 s on 16 vCPUs (AMD EPYC).", "RPBE single point of a bulk crystal, in VASP (1 atoms): 133 s on 16 vCPUs (AMD EPYC)."]}